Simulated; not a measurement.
{"material": "Hf0.5Zr0.5O2 with Ti on 6.25% of the cation sites, as a (001) film at -2% biaxial strain", "wanted": "its permittivity, stiffness and piezoelectric constants", "series": ["Hf0.5Zr0.5O2 with 2 X on cation sites, in a cell of 32 formula units, as a (001) film at -2% strain: the element X changes", "Hf0.5Zr0.5O2 with 2 Ti on cation sites, in a cell of 32 formula units, as a (001) film: the strain changes", "Fluorite oxides with 2 Ti on cation sites, in a cell of 32 formula units, as a (001) film at -2% strain: the host changes", "Hf0.5Zr0.5O2 with n Ti on cation sites, in a cell of 32 formula units, as a (001) film at -2% strain: the number n changes"], "method": "Plane-wave PAW DFT in our DFT code, at 0 K, in a neutral periodic cell of 32 formula units, Hf15Zr15Ti2O64, with a smooth cutoff centred at 570 eV (510 in HSE06). Structures were searched with the learned potential PET-MAD, and relaxed on the forces of r²SCAN+rVV10. The cations are in one fixed quasi-random arrangement. The search for the tetragonal phase leans against forms in which Hf and Zr lose their eighth bond, so such a form can lie lower. The film is a bulk cell with no surfaces, whose plane is held at this strain from the same composition's stress-free polar phase (positive is tensile). It can stretch and shear out of that plane. The other phases are clamped to that plane, each in the lowest of the orientations that fit it best. One that wasn't found may last in an orientation that fits less well. Values in r²SCAN, PBEsol and LDA are each relaxed again in that functional, on its own lattice. Gaps are between the last filled and the first empty level on four k-points that include Γ, after a search for lower electronic states, and HSE06's are on the r²SCAN+rVV10 structures. Optical permittivities and Born charges are by perturbation theory, on k-points that our DFT code refines. The ions' harmonic response, the stiffness and the Berry phases are by finite differences on the k-point (¼, ¼, ¼).", "definitions": "Permittivities are relative and at fixed strain, stiffnesses are at fixed field, and piezoelectric constants are the proper ones. All are those of one domain, with no part from moving walls, hopping defects or a change of phase. Axes 1, 2 and 3 are x, y and z, which lie along or near each cell's a, b and c. In the polar phase a is the long axis, and c points along the polarisation as counted from the fluorite structure. The tetragonal phase has a cell like the fluorite's, and its fourfold axis is that of its largest shift, which is usually a. d33f is along the normal of the film, with the plane across it clamped. A mean is a third of the trace. Stiffnesses are the slopes of the stress in the strained state, and C13 is that of σ3. The effective polar frequency is that at which one vibration with all the Born charges' strength would give the ions' part of the permittivity. The shifts are means along axis 3, for a field or a strain along it, and linearity is tested only there. Coordinations are Hoppe's effective ones.", "known_errors": ["Mean errors of r²SCAN+rVV10 against measurements at room temperature, with marks that were set beforehand: monoclinic and polar fluorites' static permittivity, 17% on 4 values (mark 25%); bulk yttria-stabilised zirconia's static permittivity, 21% on 4 values (mark 20%) and 44% on 1 change with doping, which misses; doped tetragonal and cubic films' static permittivity, 41% on 6 values (mark 25%), which misses; yttria-stabilised zirconia's optical permittivity, 9% on 1 value (mark 10%).", "For HfO2 and its alloys alone, the sizes were off by these amounts: static permittivity −31 to +145% (8 values).", "For ZrO2 and its alloys alone, the sizes were off by these amounts: static permittivity −11 to +27% (6 values); optical permittivity +9% (1 value).", "Laboratories differ by up to about half on these permittivities. Stiffnesses, piezoelectric constants, strained films and uncompensated vacancies weren't checked against measurements.", "Against denser k-meshes, in one or two doped cells, the semilocal permittivities, stiffnesses and e33 moved by 0.2% at most, and the shears' e by under 2%, but the one k-point splits tetragonal HfO2's two equal principal values by up to 6%.", "In 16 polar cells VASP, along our DFT code's patterns of shifts, differed on average by 2.9% in the ions' part of ε33, 3.7% in e33 and 0.6% in C33.", "In 3 doped hafnias, the standard deviation between two or three quasi-random arrangements was 0 to 2% in the monoclinic phase's mean static permittivity, 1 to 5% in the polar one's, 18 to 39% in the tetragonal one's and 7 to 43% in e33.", "In 5 doped zirconias, the standard deviation between two or three quasi-random arrangements was 0 to 1% in the monoclinic phase's mean static permittivity, 1 to 10% in the polar one's, 2 to 7% in the tetragonal one's and 3 to 32% in e33."], "doubts": ["Some of these results are doubtful; see the notes after them."], "phases": {"polar orthorhombic (Pca2₁)": {"mean_static_permittivity": {"r²SCAN+rVV10": 22.9, "r²SCAN": 23.8, "PBEsol": 24.2, "LDA": 22.8}, "static_permittivity_normal_to_the_film": {"r²SCAN+rVV10": 24.5, "r²SCAN": 25.4, "PBEsol": 25.2, "LDA": 23.5}, "static_permittivity_11_22_33": {"r²SCAN+rVV10": [20.2, 24.1, 24.5], "r²SCAN": [20.8, 25.0, 25.4], "PBEsol": [21.4, 26.0, 25.2], "LDA": [20.1, 24.6, 23.5]}, "mean_optical_permittivity": {"r²SCAN+rVV10": 5.04, "r²SCAN": 5.01, "PBEsol": 5.49, "LDA": 5.49}, "e33_C_per_m2": {"r²SCAN+rVV10": -0.87, "r²SCAN": -0.75, "PBEsol": -0.78, "LDA": -0.99}, "e31_C_per_m2": {"r²SCAN+rVV10": -1.14, "r²SCAN": -1.43, "PBEsol": -1.06, "LDA": -0.81}, "e32_C_per_m2": {"r²SCAN+rVV10": -1.87, "r²SCAN": -1.89, "PBEsol": -1.76, "LDA": -1.71}, "e15_C_per_m2": {"r²SCAN+rVV10": -0.12, "r²SCAN": -0.18, "PBEsol": -0.1, "LDA": -0.04}, "e24_C_per_m2": {"r²SCAN+rVV10": 0.88, "r²SCAN": 0.87, "PBEsol": 0.93, "LDA": 0.95}, "d33f_pm_per_V": {"r²SCAN+rVV10": -2.08, "r²SCAN": -1.8, "PBEsol": -1.94, "LDA": -2.36}, "C11_C22_C33_GPa": {"r²SCAN+rVV10": [457, 407, 417], "r²SCAN": [435, 406, 417], "PBEsol": [439, 391, 403], "LDA": [474, 411, 421]}, "C23_C13_C12_GPa": {"r²SCAN+rVV10": [150, 136, 197], "r²SCAN": [147, 127, 184], "PBEsol": [147, 136, 192], "LDA": [157, 153, 214]}, "C44_C55_C66_GPa": {"r²SCAN+rVV10": [95, 104, 152], "r²SCAN": [93, 97, 146], "PBEsol": [87, 97, 144], "LDA": [92, 105, 154]}, "gap_eV": {"r²SCAN+rVV10": 3.45, "r²SCAN": 3.43, "PBEsol": 3.05, "LDA": 3.07, "HSE06": 4.74}, "lattice_constants_A": {"r²SCAN+rVV10": [5.138, 4.918, 5.114], "r²SCAN": [5.16, 4.93, 5.125], "PBEsol": [5.129, 4.914, 5.109], "LDA": [5.082, 4.876, 5.07]}, "what_explains_them_in_r²SCAN+rVV10": {"angles_deg": [90.1, 90.0, 90.0], "volume_per_cation_site_A3": 32.31, "density_g_per_cm3": 8.297, "by_element": {"Ti": {"coordination": 6.3, "bond_A": 2.019, "bader_charge_e": 2.36, "mean_born_charge_e": 5.2, "shift_against_O_pm_per_MV_per_cm": 0.89, "shift_against_O_pm_per_percent_of_strain": -0.79}, "Hf": {"coordination": 6.8, "bond_A": 2.115, "bader_charge_e": 2.72, "mean_born_charge_e": 5.28, "shift_against_O_pm_per_MV_per_cm": 0.72, "shift_against_O_pm_per_percent_of_strain": -0.77}, "Zr": {"coordination": 6.8, "bond_A": 2.127, "bader_charge_e": 2.69, "mean_born_charge_e": 5.36, "shift_against_O_pm_per_MV_per_cm": 0.8, "shift_against_O_pm_per_percent_of_strain": -0.81}, "O": {"coordination": 3.4, "bond_A": 2.111, "bader_charge_e": -1.34, "mean_born_charge_e": -2.66}}, "mean_stress_in_the_plane_GPa": -9.9, "anions'_mean_polar_shift_A": 0.304, "effective_polar_frequency_per_cm": 321, "ions'_part_of_the_permittivity_33": {"linear": 19.6, "between fields of ±1 MV/cm": 19.5}, "with_the_ions_clamped": {"e33_C_per_m2": 0.69, "C33_GPa": 453}, "ions'_part_of_e33_C_per_m2": {"linear": -1.56, "between strains of ±0.5%": -1.56}}}, "tetragonal (P4₂/nmc)": {"orientation": "It has its fourfold axis in the film's plane.", "mean_static_permittivity": {"r²SCAN+rVV10": 45.1, "r²SCAN": 27.5, "PBEsol": 47.6, "LDA": 40.0}, "static_permittivity_normal_to_the_film": {"r²SCAN+rVV10": 64.7, "r²SCAN": 32.2, "PBEsol": 66.4, "LDA": 50.8}, "static_permittivity's_principal_values": {"r²SCAN+rVV10": [18.6, 48.3, 68.4], "r²SCAN": [20.2, 29.2, 33.0], "PBEsol": [20.1, 52.1, 70.5], "LDA": [20.9, 44.2, 55.0]}, "mean_optical_permittivity": {"r²SCAN+rVV10": 5.04, "r²SCAN": 4.97, "PBEsol": 5.5, "LDA": 5.52}, "gap_eV": {"r²SCAN+rVV10": 3.83, "r²SCAN": 3.68, "PBEsol": 3.39, "LDA": 3.36, "HSE06": 5.11}, "lattice_constants_A": {"r²SCAN+rVV10": [5.138, 4.918, 5.104], "r²SCAN": [5.16, 4.93, 5.167], "PBEsol": [5.129, 4.914, 5.097], "LDA": [5.082, 4.876, 5.054]}, "share_of_Hf_and_Zr_with_eight_bonds_of_those_that_vacancies_allow": {"r²SCAN+rVV10": 1.0, "r²SCAN": 0.33, "PBEsol": 1.0, "LDA": 1.0}, "what_explains_them_in_r²SCAN+rVV10": {"angles_deg": [90.4, 89.9, 90.0], "volume_per_cation_site_A3": 32.24, "density_g_per_cm3": 8.313, "by_element": {"Ti": {"coordination": 4.3, "bond_A": 1.894, "bader_charge_e": 2.33, "mean_born_charge_e": 5.12, "shift_against_O_pm_per_MV_per_cm": 2.22}, "Hf": {"coordination": 6.8, "bond_A": 2.129, "bader_charge_e": 2.74, "mean_born_charge_e": 5.37, "shift_against_O_pm_per_MV_per_cm": 2.4}, "Zr": {"coordination": 6.8, "bond_A": 2.139, "bader_charge_e": 2.7, "mean_born_charge_e": 5.44, "shift_against_O_pm_per_MV_per_cm": 2.14}, "O": {"coordination": 3.3, "bond_A": 2.117, "bader_charge_e": -1.35, "mean_born_charge_e": -2.69}}, "mean_stress_in_the_plane_GPa": -9.1, "anions'_mean_tetragonal_shift_along_a_b_c_A": [0.25, 0.0, 0.07], "effective_polar_frequency_per_cm": 215, "ions'_part_of_the_permittivity_33": {"linear": 59.4, "between fields of ±1 MV/cm": 59.7}}}, "monoclinic (P2₁/c)": {"orientation": "It has its long axis (when stress-free) along the film's normal and its twofold axis in the film's plane.", "mean_static_permittivity": {"r²SCAN+rVV10": 18.8, "r²SCAN": 19.2, "PBEsol": 19.6, "LDA": 18.6}, "static_permittivity_normal_to_the_film": {"r²SCAN+rVV10": 15.8, "r²SCAN": 16.1, "PBEsol": 16.3, "LDA": 15.5}, "static_permittivity's_principal_values": {"r²SCAN+rVV10": [15.3, 20.0, 21.0], "r²SCAN": [15.6, 20.6, 21.4], "PBEsol": [15.9, 20.8, 22.0], "LDA": [15.2, 19.7, 21.0]}, "mean_optical_permittivity": {"r²SCAN+rVV10": 4.89, "r²SCAN": 4.85, "PBEsol": 5.3, "LDA": 5.32}, "gap_eV": {"r²SCAN+rVV10": 3.55, "r²SCAN": 3.52, "PBEsol": 3.12, "LDA": 3.13, "HSE06": 4.81}, "lattice_constants_A": {"r²SCAN+rVV10": [5.138, 4.918, 5.328], "r²SCAN": [5.16, 4.93, 5.357], "PBEsol": [5.129, 4.914, 5.339], "LDA": [5.082, 4.876, 5.289]}, "what_explains_them_in_r²SCAN+rVV10": {"angles_deg": [97.9, 90.0, 90.0], "volume_per_cation_site_A3": 33.34, "density_g_per_cm3": 8.04, "by_element": {"Ti": {"coordination": 5.9, "bond_A": 2.0, "bader_charge_e": 2.35, "mean_born_charge_e": 5.18, "shift_against_O_pm_per_MV_per_cm": 0.6}, "Hf": {"coordination": 6.7, "bond_A": 2.109, "bader_charge_e": 2.71, "mean_born_charge_e": 5.22, "shift_against_O_pm_per_MV_per_cm": 0.4}, "Zr": {"coordination": 6.6, "bond_A": 2.119, "bader_charge_e": 2.68, "mean_born_charge_e": 5.29, "shift_against_O_pm_per_MV_per_cm": 0.43}, "O": {"coordination": 3.4, "bond_A": 2.106, "bader_charge_e": -1.34, "mean_born_charge_e": -2.63}}, "mean_stress_in_the_plane_GPa": -9.4, "effective_polar_frequency_per_cm": 360, "ions'_part_of_the_permittivity_33": {"linear": 11.1, "between fields of ±1 MV/cm": 11.1}}}}, "changes": {"from": "Hf0.5Zr0.5O2 with Ti on 6.25% of the cation sites, as a (001) film at 0% biaxial strain", "the polar phase's static permittivity normal to the film": {"r²SCAN+rVV10": -2.1, "r²SCAN": -2.8, "PBEsol": -2.1, "LDA": -1.2, "methods_agree_on_the_sign": "yes"}, "the polar phase's e33, in C/m²": {"r²SCAN+rVV10": 0.94, "r²SCAN": 1.11, "PBEsol": 0.91, "LDA": 0.71, "methods_agree_on_the_sign": "yes"}, "the polar phase's d33 with its plane clamped, in pm/V": {"r²SCAN+rVV10": 2.69, "r²SCAN": 3.18, "PBEsol": 2.67, "LDA": 2.08, "methods_agree_on_the_sign": "yes"}, "the tetragonal phase's static permittivity normal to the film, with its fourfold axis in the film's plane": {"r²SCAN+rVV10": -14.3, "r²SCAN": -25.7, "PBEsol": -14.5, "LDA": -15.6, "methods_agree_on_the_sign": "yes", "note": "In at least one method the other case's tetragonal cell is far from its pure phase."}, "the monoclinic phase's static permittivity normal to the film, with its long axis (when stress-free) along the film's normal and its twofold axis in the film's plane": {"r²SCAN+rVV10": -0.5, "r²SCAN": -0.6, "PBEsol": -0.6, "LDA": -0.4, "methods_agree_on_the_sign": "yes"}}, "r²SCAN+rVV10_structure_of_the_polar_phase": {"cell_A": [[10.276, 0.0, 0.0], [0.0, 9.837, 0.0], [-0.004, -0.026, 10.227]], "fractional_positions": {"Ti": "0.9817 0.9931 0.0003; 0.7682 0.4928 0.7492", "Hf": "0.9828 0.9895 0.5004; 0.0168 0.7613 0.2496; 0.9822 0.4910 0.5021; 0.0133 0.2592 0.7490; 0.7339 0.7581 0.5001; 0.7344 0.2628 0.5037; 0.5163 0.7565 0.7468; 0.5168 0.7589 0.2497; 0.4838 0.4896 0.9996; 0.4837 0.4904 0.5006; 0.5184 0.2631 0.7507; 0.2666 0.9884 0.2495; 0.2309 0.7622 0.0014; 0.2333 0.7601 0.5000; 0.2336 0.2560 0.9969", "Zr": "0.0144 0.7605 0.7518; 0.9830 0.4896 0.9978; 0.0162 0.2578 0.2508; 0.7678 0.9901 0.7520; 0.7676 0.9909 0.2485; 0.7367 0.7584 0.0000; 0.7669 0.4900 0.2514; 0.7347 0.2597 0.9978; 0.4845 0.9886 0.9985; 0.4850 0.9906 0.5006; 0.5165 0.2594 0.2507; 0.2654 0.9906 0.7517; 0.2653 0.4908 0.7504; 0.2656 0.4906 0.2481; 0.2335 0.2594 0.5002", "O": "0.8702 0.8529 0.8756; 0.8803 0.8526 0.6236; 0.8696 0.8514 0.3741; 0.8864 0.8559 0.1211; 0.9306 0.5840 0.8113; 0.8125 0.5859 0.5714; 0.9361 0.5883 0.3192; 0.8155 0.5870 0.0686; 0.8641 0.3573 0.8691; 0.8790 0.3548 0.6265; 0.8701 0.3516 0.3763; 0.8821 0.3499 0.1226; 0.9376 0.0873 0.8239; 0.8157 0.0891 0.5687; 0.9373 0.0856 0.3183; 0.8195 0.0824 0.0598; 0.6191 0.8891 0.8727; 0.6319 0.8962 0.6247; 0.6201 0.8965 0.3741; 0.6322 0.8950 0.1241; 0.6889 0.6509 0.8078; 0.5625 0.6651 0.5621; 0.6862 0.6630 0.3166; 0.5650 0.6619 0.0656; 0.6208 0.3991 0.8746; 0.6347 0.4029 0.6306; 0.6202 0.3975 0.3784; 0.6306 0.3974 0.1251; 0.6841 0.1613 0.8164; 0.5646 0.1668 0.5665; 0.6884 0.1638 0.3174; 0.5673 0.1602 0.0671; 0.3679 0.8502 0.8745; 0.3805 0.8509 0.6253; 0.3698 0.8512 0.3746; 0.3803 0.8511 0.1252; 0.4362 0.5862 0.8158; 0.3141 0.5871 0.5656; 0.4371 0.5858 0.3154; 0.3138 0.5870 0.0635; 0.3694 0.3514 0.8752; 0.3821 0.3531 0.6253; 0.3695 0.3533 0.3750; 0.3811 0.3510 0.1228; 0.4372 0.0873 0.8151; 0.3136 0.0853 0.5642; 0.4366 0.0853 0.3146; 0.3145 0.0856 0.0654; 0.1143 0.9018 0.8814; 0.1297 0.8973 0.6261; 0.1201 0.8984 0.3760; 0.1291 0.8984 0.1255; 0.1828 0.6636 0.8194; 0.0649 0.6632 0.5655; 0.1867 0.6648 0.3154; 0.0650 0.6598 0.0694; 0.1172 0.3948 0.8737; 0.1289 0.3977 0.6246; 0.1182 0.3982 0.3747; 0.1311 0.3892 0.1220; 0.1873 0.1663 0.8115; 0.0627 0.1627 0.5666; 0.1869 0.1628 0.3131; 0.0622 0.1496 0.0585"}}, "notes_on_the_results": {"doubts": ["In r²SCAN the tetragonal cell has distorted with the cell's own period, and only 33% of the Hf and Zr that could have eight bonds keep them. That can halve its permittivity. The other methods are in a less distorted form.", "The methods disagree widely on the tetragonal phase's mean static permittivity: from 27.5 to 47.6."]}, "run_times": ["one phase's search with PET-MAD, and its r²SCAN+rVV10 relaxations in our DFT code, 3 runs (96 atoms): 216 to 412 s each on 4 vCPUs (AMD EPYC).", "one phase's search with PET-MAD, and its r²SCAN+rVV10 relaxations in our DFT code, 3 runs (96 atoms): 200 to 458 s each on 8 vCPUs (AMD EPYC).", "one phase's r²SCAN+rVV10 relaxations in our DFT code as a clamped film, with starts and steps from PET-MAD, 3 runs (96 atoms): 212 to 938 s each on 8 vCPUs (Intel Xeon).", "r²SCAN+rVV10 relaxations and responses to fields and strains, for 3 phases, in our DFT code (96 atoms): 5,049 s on 16 vCPUs (Intel Xeon 6975P-C).", "the phases relaxed again in r²SCAN, in our DFT code, with steps from PET-MAD (96 atoms): 706 s on 8 vCPUs (Intel Xeon).", "r²SCAN relaxations and responses to fields and strains, for 3 phases, in our DFT code (96 atoms): 1,491 s on 16 vCPUs (AMD EPYC).", "the phases relaxed again in PBEsol, in our DFT code, with steps from PET-MAD (96 atoms): 292 s on 8 vCPUs (Intel Xeon).", "PBEsol relaxations and responses to fields and strains, for 3 phases, in our DFT code (96 atoms): 981 s on 16 vCPUs (AMD EPYC 9R45).", "the phases relaxed again in LDA, in our DFT code, with steps from PET-MAD (96 atoms): 478 s on 8 vCPUs (Intel Xeon).", "LDA relaxations and responses to fields and strains, for 3 phases, in our DFT code (96 atoms): 2,782 s on 16 vCPUs (Intel Xeon).", "HSE06 single points in our DFT code, with a search for lower electronic states (96 atoms): 1,359 s on 16 vCPUs (Intel Xeon)."]}